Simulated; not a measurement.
{"formula": "LuAsO4", "space_group": "I4_1/amd", "property": "large polarons", "method": {"name": "r²SCAN, by Fröhlich's model and Feynman's solution of it, from the band masses, the Born charges and the vibrations at Γ", "program": "dft", "known_error": "In our tests on six simple semiconductors and halides, the electrons' coupling lay within 20% of the value that follows from measurements in five (listed by Devreese, arXiv:cond-mat/0004497) and was half of it in CuCl (whose measured phonon we took from memory), and holes, edges of d or f bands and compounds of Pb, Bi or Po weren't tested."}, "notes": ["Spin–orbit coupling is left out. Where an edge is made of the levels of As, other than s levels, it can change that carrier's mass severalfold, and the other values change with the mass.", "r²SCAN puts lutetium's filled 4f level too high, which may make the holes too heavy. In our tests on 66 wide-gap oxides of Lu, their conductivity mass in r²SCAN was typically 1.5 times that on HSE06's bands, and in 20 it was over twice that.", "Masses are in electron masses, at the polar phonons' energy from each band edge, and α is the Fröhlich coupling. The model leaves out short-range forces, which can trap a carrier whatever its α.", "Here k is in the reciprocal vectors of the cell that is given.", "The remaining notes are on the crystal's structure and ground state.", "The gap in r²SCAN is typically 20 to 30% too narrow, by our tests."], "caution": "Some of these results are doubtful; see the notes after them.", "structure": {"origin_choice": 2, "cell": {"a": 6.958, "c": 6.234}, "sites": [["Lu", "4a", 0, 0.75, 0.125], ["As", "4b", 0, 0.25, 0.375], ["O", "16h", 0, 0.067, 0.1976]], "relaxed_in": "r²SCAN", "starting_structure": "a measured one from the Crystallography Open Database"}, "values": {"electron_frohlich_coupling": 1.9, "electron_polaron_binding_meV": 118, "electron_polaron_mass_m_e": 0.62, "hole_frohlich_coupling": null, "hole_polaron_binding_meV": null, "hole_polaron_mass_m_e": null, "mean_longitudinal_polar_phonon_meV": 60}, "ground_state": {"method": "r²SCAN", "program": "dft", "energy_above_hull_meV_per_atom": 0, "magnetic_order": "none"}, "notes_on_the_results": {"notes": ["ε∞ is 3.43 and ε₀ is 9.49, and 1/ε∞ − 1/ε₀, as a mean over directions, is 0.186. The longitudinal polar modes that screen most lie between 30 and 115 meV. One mean stands for them only roughly.", "Electrons, at Γ: the conductivity mass is 0.43, and α uses ⟨√m⟩² = 0.43. Summed over the polar modes, α is 1.90, and with a mean phonon of 60 meV the length √(ħ/2mω) is 12.1 Å. The polaron is bound by 118 meV, and its mass is 0.62.", "Holes, at Γ: the conductivity mass is 3.8, and α uses ⟨√m⟩² = 4.5. Summed over the polar modes, α is 6.07, and with a mean phonon of 61 meV the length √(ħ/2mω) is 3.7 Å. The polaron is bound by 414 meV, and its mass is 140. With the band's anisotropy, the coupling is taken to add to the polaron's mass as α = 8.20 would in a round band. By direction and band, the masses run from about 2.3 to 20 or more, so one mass stands for them only roughly. The polaron's binding and mass are unsure, since so strongly coupled a carrier may well trap itself and hop, which a large polaron's model doesn't describe. None of these numbers for the holes counts as a value, since in r²SCAN another valley at a point near k = (0.5, 0, 0.5), or a flat stretch of the band, lies within 0.05 eV of their edge, and the model leaves that out."]}, "run_times": {"this_property": ["r²SCAN DFPT Γ-point phonons, permittivity and Born charges with their ground state (12 atoms, 4×4×4 k-mesh, further k-points of its own for the field's response): 53 s on 4 vCPUs (Intel Xeon Platinum 8488C).", "r²SCAN single point with band energies, 3 runs (12 atoms, 4×4×4 k-mesh): from 9 s (bands at 23 k-points) to 12 s (bands at 49 k-points) on 4 vCPUs (AMD EPYC), summing to 31 s.", "Together these used 5.6 vCPU-minutes."]}}